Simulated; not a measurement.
{"formula": "FePt8Ga2", "space_group": "C2/m", "property": "electric field gradients and quadrupole couplings", "method": {"name": "r²SCAN", "program": "dft", "known_error": "These runs use the DFT code's usual PAW data, as the ground state did."}, "notes": ["The gradients are for atoms at rest. Vzz is the tensor's principal value of largest size. A coupling is the size of eQVzz/h, for the isotope's tabulated quadrupole moment Q (Stone, IAEA, INDC(NDS)-0833, 2021). A site's number counts its element's sites in the structure's order.", "Spin–orbit coupling is left out, which can move the gradients at and beside Pt. In our tests it moved some heavy elements' by next to nothing, and Bi's in Bi₂Se₃ by over half.", "The gradients are those of the magnetic state, whose order, uneven filling of the orbitals or slight distortion can give a site a gradient or an asymmetry that the structure's symmetry forbids. Where it makes a site's atoms differ, the largest is given. An NQR line leaves out the hyperfine field of that order, which would split it.", "The remaining notes are on the crystal's structure and ground state.", "r²SCAN puts the magnetic metals Cr, Fe and Co too low in energy beside many of their compounds, so one that has been made can seem unstable, most of all where that element is among its competing phases.", "r²SCAN can give a metal moments that are too large, or that the real one lacks, and can choose the wrong order."], "caution": "Some of these results are doubtful; see the notes after them.", "values": {"sites": {"Fe": {"Vzz_1e21_V_per_m2": -4.24, "asymmetry": 0.07}, "Pt1": {"Vzz_1e21_V_per_m2": 7.24, "asymmetry": 0.26, "Vzz_axis": "at 51° to its shortest bond (to Ga)"}, "Pt2": {"Vzz_1e21_V_per_m2": 4.6, "asymmetry": 0.08, "Vzz_axis": "at 42° to its shortest bond (to Ga)"}, "Pt3": {"Vzz_1e21_V_per_m2": 11.8, "asymmetry": 0.88, "Vzz_axis": "at 47° to its shortest bond (to Ga)"}, "Pt4": {"Vzz_1e21_V_per_m2": 6.72, "asymmetry": 0.09, "Vzz_axis": "at 47° to its shortest bond (to Ga)"}, "Ga": {"Vzz_1e21_V_per_m2": -5.75, "asymmetry": 0.38, "isotope": "69Ga", "quadrupole_coupling_size_MHz": 23.8, "highest_NQR_line_MHz": 12.2}}}, "structure": {"cell": {"a": 14.001, "b": 4, "c": 6.181, "beta": 108.31}, "sites": [["Fe", "2a", 0, 0, 0], ["Pt", "4i", 0.0957, 0, 0.4573], ["Pt", "4i", 0.1757, 0, 0.9322], ["Pt", "4i", 0.3496, 0, 0.7825], ["Pt", "4i", 0.4577, 0, 0.2646], ["Ga", "4i", 0.2841, 0, 0.3443]], "relaxed_in": "r²SCAN", "starting_structure": "a calculated one from the Alexandria database"}, "ground_state": {"method": "r²SCAN", "program": "dft", "energy_above_hull_meV_per_atom": 87, "magnetic_order": "ferromagnetic"}, "notes_on_the_results": {"notes": ["By Löwdin's projections in the DFT code, Pt1's d orbitals hold 9.04 electrons, and dxy + dx²−y² − (dxz + dyz)/2 − dz² is −0.04, with z along the axis of Vzz; Pt3's d orbitals hold 9.04 electrons, and dxy + dx²−y² − (dxz + dyz)/2 − dz² is −0.05, with z along the axis of Vzz; Pt4's d orbitals hold 9.03 electrons, and dxy + dx²−y² − (dxz + dyz)/2 − dz² is −0.01, with z along the axis of Vzz. These counts move charge from anions to cations, so they compare only between sites with like neighbours, and to about 0.03 electron. A positive imbalance makes Vzz more positive, but uneven p orbitals, which aren't counted, often outweigh it.", "The gradient at Pt1, Pt2, Pt3 and Pt4 is what is left of large parts that cancel.", "At Fe and Ga, a coarser mesh of k-points may change the gradient by up to a quarter, or by 0.04 × 10²¹ V/m² where it is small.", "We haven't compared a gradient at Pt1, Pt2, Pt3 and Pt4 with measurement, so the known error doesn't cover it.", "Where the asymmetry is near 1, Vzz's sign and axis say little."]}, "run_times": {"this_property": ["r²SCAN single point with electric field gradients (11 atoms, 1,296 k-points, spin-polarised): 85 s on 16 vCPUs (Intel Xeon).", "r²SCAN single point with electric field gradients on a coarser k-mesh as a check (11 atoms, 600 k-points, spin-polarised): 88 s on 16 vCPUs (Intel Xeon).", "r²SCAN single point (11 atoms, 640 k-points, spin-polarised): 67 s on 16 vCPUs (Intel Xeon).", "Together these used 64 vCPU-minutes."]}}